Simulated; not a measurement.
{"step": "Ta(CH3NCH2)(N(CH3)2)4* → Ta(N(CH3)2)4* + CH3NCH2*", "face": "TaSi₂(10-12)", "about": "Part of a network of reactions for the thermal atomic layer deposition of TaSi2 on itself. The slab was cut from the crystal at rev-vdW-DF2's lattice (a = 4.800, c = 6.586 Å), and is 7.6 Å thick, with its lowest 52% of atoms held and Si outermost. In rev-vdW-DF2 it had the lowest surface energy of 24 endings of 6 low-index faces that aren't polar, each in its smallest cell, at chemical potentials midway between those of the film's equilibria with its two neighbouring solids. In rev-vdW-DF2's tests of this slab with Cl, CO and an adatom, a finer k-mesh than the energies' moved an energy of adsorption by up to 0.009 eV (0.6%), a wider cell (where the site was the same) by 0.01 eV (0.7%), and more held layers by 0.06 eV (3.8%), where the percentages are of those energies' mean size.", "method": "Plane-wave PAW DFT in our DFT code. rev-vdW-DF2 made the structures and vibrations, from starts that learned potentials proposed, and r²SCAN+rVV10, optB88-vdW and RPBE are single points on those structures. optB88-vdW is close kin to rev-vdW-DF2, so their agreement shows little, and RPBE has no dispersion, so it binds large fragments too weakly. A star marks what is adsorbed. Each fragment is alone in its cell on a clean face, where a film that grows is crowded and rough. Energies are electronic, with no zero-point energy unless they say so. The slab is Ta36Si80, with its lowest 60 atoms held, in a cell of 2.04 nm² by 27.5 Å, with a dipole correction. Its k-mesh is 2×2 shifted for structures and 2×2 shifted for energies, which are extrapolated from a Gaussian smearing of 0.2 eV. Each energy had a search for lower electronic states. rev-vdW-DF2's also tested for a magnet, and the other methods have spin only where it found one. Wavenumbers are with the slab held still, so by the reduced mass the stretch of a bond to one of its atoms is too low, by up to about half where that atom is much the lighter. Reactants and products are each at their lowest found, and apart, from runs that aren't among those timed here. Atoms count as bonded within 1.22 times the sum of their covalent radii plus 0.1 Å, and hollows of different stacking aren't told apart.", "search": "The learned potential PET-MAD began 18 scans and 40 guesses with the bonds half made, and refined the lowest, which it also tried at 24 other places. Another learned potential climbed from 32 copies of the lowest tops. DFT tried 3 of the lowest paths, and a lower one may exist. Moves between sites and conformers are taken to be faster than the step. One calculator jumped between all these structures, which is the likely cause of any warning on its trajectory's energy.", "known_errors": ["Against 15 barriers of small molecules on Ru, Rh, Ir and NiAl, derived from measurements (three are those of functionals that match molecular beams, one of them RPBE), the mean absolute error was 0.41 eV (46% of the mean size) in rev-vdW-DF2, 0.50 (55%) in r²SCAN+rVV10, 0.35 (39%) in optB88-vdW and 0.16 (18%) in RPBE. On average rev-vdW-DF2 put the 7 from the gas 0.56 eV (77%) too low, the 5 splittings on the surface 0.29 eV (31%) too low and the 3 recombinations 0.28 eV (22%) too high. In rev-vdW-DF2, 29 differences between them of over 0.2 eV (0.87 on average) were 58% off, and 86% had the right sign. So rev-vdW-DF2 missed our pass mark (0.2 eV and 25%, with differences under 50% off and 85% right in sign). RPBE met it. Trends between faces are barely tested. No measured case had a halogen, a precursor or a large ligand, or was on Mo or a silicide.", "In all 26 whole reactions that were checked against tabulated enthalpies (of metal halides, carbonyls and RuO₄), all four methods put the way from the gaseous precursor to the film too far uphill, by a mean 1.6 to 1.9 eV a molecule (47% to 57% of the mean size). Their spread doesn't show this error, and how it's shared among the steps is unknown.", "A random 162 steps were searched again on PET-MAD alone, about three times as hard and from another seed. In rev-vdW-DF2 its top was over 0.1 eV lower (about 14% of a typical barrier) in 24, and that much higher in 11. Only 10 of the lower ones were converged saddles that lead to the products, and those were at most 0.5 eV lower.", "As a test of the program alone, VASP made r²SCAN+rVV10 single points on the same structures for 1099 steps of smaller fragments without spin. Its barriers differed from our DFT code's by a mean 0.004 eV (0.6% of their mean size), and by at most 0.03."], "outcome": "The top is a saddle that was converged on DFT's forces, with a negative curvature along its mode. DFT relaxations from its two sides gave the structures before and after it. Those could stop at 0.05 eV/Å, so either may be a shelf and no true minimum. The Ta–C distance is already 2.96 Å in the minimum before this saddle, which is past what counts as a bond. ", "top_above_the_reactants_eV": {"r²SCAN+rVV10": 1.06, "optB88-vdW": 1.06, "RPBE": 1.3}, "reaction_energy_eV": {"rev-vdW-DF2": -1.36, "r²SCAN+rVV10": -1.41, "optB88-vdW": -1.31, "RPBE": -1.25, "range": "0.16 eV, 12% of their mean size (0.10 eV without RPBE)", "signs": "agree"}, "rates": {"about": "By transition-state theory, at kT/h over the highest in free energy of the top and the two sides, with no tunnelling, diffusion or count of equivalent paths. Where two fragments meet, a constant is per site, and is to be multiplied by both coverages. The adsorbate's atoms vibrate harmonically on a rigid slab, with imaginary modes and those under 50 cm⁻¹ raised to that, which understates the entropy of what is loosely bound.", "°C": [200, 300, 400], "forward": {"rev-vdW-DF2_zero_point_change_to_the_top_eV": -0.02, "rev-vdW-DF2_prefactor_over_the_top_at_300_°C_per_s": "2.4e+12", "log10_rate_constant_per_s": {"rev-vdW-DF2": [1.6, 3.5, 4.8], "r²SCAN+rVV10": [1.2, 3.2, 4.6], "optB88-vdW": [1.2, 3.2, 4.6], "RPBE": [-1.3, 1.1, 2.8], "range": [2.9, 2.4, 2.0], "range_without_RPBE": [0.4, 0.3, 0.2]}}, "backward": {"rev-vdW-DF2_zero_point_change_to_the_top_eV": -0.02, "rev-vdW-DF2_prefactor_over_the_top_at_300_°C_per_s": "6.5e+12", "log10_rate_constant_per_s": {"rev-vdW-DF2": [-12.5, -8.0, -4.9], "r²SCAN+rVV10": [-13.3, -8.7, -5.5], "optB88-vdW": [-12.3, -7.9, -4.8], "RPBE": [-14.2, -9.4, -6.1], "range": [1.9, 1.5, 1.3], "range_without_RPBE": [1.0, 0.8, 0.7]}}}, "in_rev-vdW-DF2": {"apart": {"Ta(CH3NCH2)(N(CH3)2)4*": "Ta to 1 Si; C to 1 Si; N to 1 Ta; N to 1 Si", "Ta(N(CH3)2)4*": "Ta to 2 Si and 1 Ta; N to 1 Si (×2)", "CH3NCH2*": "C to 1 Si; N to 1 Si and 1 Ta"}, "along_the_path": {"before": {"eV_against_the_top_on_the_structures_mesh": -0.06, "parting_Ta1–C6_Å": 2.96, "bonded": "Ta to 1 Si; C to 1 Ta; N to 1 Si and 1 Ta; N to 1 Si (×2)"}, "top": {"eV_against_the_top_on_the_structures_mesh": 0.0, "parting_Ta1–C6_Å": 3.41, "bonded": "Ta to 1 Si; C to 1 Ta; N to 1 Si and 1 Ta; N to 1 Si (×2)"}, "after": {"eV_against_the_top_on_the_structures_mesh": -0.14, "parting_Ta1–C6_Å": 4.47, "bonded": "Ta to 1 Si; C to 2 Ta; N to 1 Si and 1 Ta; N to 1 Si (×2)"}}, "at_the_top": {"bonds_to_the_slab_Å": {"Ta1–Si(s)": [2.84], "C2–Ta(s)": [2.34], "N5–Si(s)": [1.8], "N5–Ta(s)": [2.3], "N14–Si(s)": [1.98], "N32–Si(s)": [1.96]}, "own_bonds_Å": {"C2–N5": 1.42, "N5–C6": 1.45, "Ta1–N14": 2.29, "C10–N14": 1.49, "N14–C15": 1.49, "Ta1–N23": 2.02, "C19–N23": 1.47, "N23–C24": 1.46, "Ta1–N32": 2.34, "C28–N32": 1.49, "N32–C33": 1.49, "Ta1–N41": 1.96, "C37–N41": 1.47, "N41–C42": 1.46}, "bader_charge_e": -1.23, "bader_charges_e": {"Ta1": 2.04, "C2": 0.07, "N5": -1.46, "C6": 0.34, "C10": 0.27, "N14": -1.31, "C15": 0.27, "C19": 0.32, "N23": -1.09, "C24": 0.33, "C28": 0.29, "N32": -1.32, "C33": 0.26, "C37": 0.31, "N41": -1.11, "C42": 0.3}, "work_function_eV": {"clean": 4.95, "with_it": 3.3}, "d_band_centre_of_the_bonded_atoms_when_clean_eV": 0.62, "moment_of_the_cell_μB": 0.73, "largest_move_of_a_slab_atom_Å": 0.36, "wavenumbers_cm-1": "59i 42 52 66 75 84 100 122 125 128 156 158 175 189 199 211 221 229 230 238 240 243 248 254 260 269 281 283 288 294 303 311 318 321 330 338 350 386 389 395 430 445 481 507 538 557 559 578 854 860 902 916 931 982 988 995 1011 1012 1049 1055 1060 1064 1069 1072 1078 1092 1095 1099 1111 1113 1120 1126 1178 1182 1186 1208 1221 1224 1357 1372 1375 1377 1379 1390 1395 1398 1400 1403 1406 1409 1413 1415 1420 1422 1426 1432 1432 1439 1443 1445 1448 1451 1454 1458 1460 1465 2834 2852 2872 2878 2885 2890 2903 2909 2913 2914 2922 2925 2937 2942 2950 2968 2972 2979 2993 3012 3018 3035 3039 3040 3045 3048 3057 3094 3116", "structure_Å": "Ta1 0.00 0.00 2.31; C2 -2.11 4.95 1.19; H3 -1.48 5.19 2.06; H4 -2.98 5.63 1.13; N5 -2.40 3.57 1.07; C6 -2.08 2.69 2.19; H7 -1.23 3.10 2.72; H8 -2.94 2.60 2.88; H9 -1.86 1.69 1.78; C10 -3.11 -0.68 2.76; H11 -2.90 -0.64 3.84; H12 -3.38 0.32 2.39; H13 -3.98 -1.33 2.58; N14 -1.93 -1.20 2.01; C15 -1.75 -2.62 2.43; H16 -1.47 -2.69 3.49; H17 -2.69 -3.17 2.28; H18 -0.98 -3.11 1.82; C19 -0.60 -0.70 5.22; H20 -0.29 -1.66 4.79; H21 -1.64 -0.80 5.57; H22 0.02 -0.50 6.11; N23 -0.47 0.39 4.24; C24 -0.89 1.61 4.93; H25 -0.36 1.69 5.90; H26 -1.97 1.60 5.16; H27 -0.66 2.51 4.36; C28 1.34 3.10 2.80; H29 1.46 2.85 3.86; H30 0.43 3.70 2.64; H31 2.18 3.75 2.50; N32 1.35 1.87 1.96; C33 2.75 1.37 2.09; H34 3.46 2.12 1.68; H35 2.99 1.22 3.15; H36 2.90 0.44 1.53; C37 2.21 -1.16 4.04; H38 2.11 -2.00 4.75; H39 3.26 -1.15 3.68; H40 2.01 -0.22 4.56; N41 1.30 -1.34 2.89; C42 1.54 -2.67 2.33; H43 2.61 -2.83 2.14; H44 1.19 -3.45 3.04; H45 1.01 -2.79 1.38; Si(s) 0.03 0.00 -0.53; Ta(s) -1.04 4.09 -0.70; Si(s) -3.52 2.84 -0.14; Si(s) -2.42 -1.14 0.09; Si(s) 0.86 2.40 0.13"}}, "notes": ["Whatever has over nine atoms other than H is in a wider cell than the rest. Each energy is taken against its own cell's clean slab."], "run_times": ["a search for a fragment's poses with the learned potential PET-MAD (161 atoms): 1,867 s on 16 vCPUs (Intel Xeon).", "a search for a step's saddles with the learned potential PET-MAD (161 atoms): 2,854 s on 16 vCPUs (AMD EPYC).", "rev-vdW-DF2 search for a saddle and its ends in our DFT code, with the learned potential PET-MAD choosing the steps, 5 runs (161 atoms): 1,351 to 17,659 s each on 16 vCPUs (AMD EPYC, Intel Xeon).", "rev-vdW-DF2 relaxation of a slab in our DFT code (116 atoms): 125 s on 16 vCPUs (AMD EPYC).", "rev-vdW-DF2 single point on a slab in our DFT code, with a search for lower electronic states, 3 runs (116 to 161 atoms): 71 to 560 s each on 16 vCPUs (AMD EPYC).", "r²SCAN+rVV10 single point on a slab in our DFT code, with a search for lower electronic states, 2 runs (116 to 161 atoms): 283 to 555 s each on 16 vCPUs (AMD EPYC).", "optB88-vdW single point on a slab in our DFT code, with a search for lower electronic states, 2 runs (116 to 161 atoms): 76 to 417 s each on 16 vCPUs (AMD EPYC, Intel Xeon).", "RPBE single point on a slab in our DFT code, with a search for lower electronic states, 2 runs (116 to 161 atoms): 64 to 395 s each on 16 vCPUs (AMD EPYC).", "searches for saddles and their ends with a learned potential, and not DFT (161 atoms): 12 s on one shared H100.", "rev-vdW-DF2 force constants of an adsorbate by finite differences in our DFT code, 8 runs (161 atoms): 2,578 to 3,777 s each on 16 vCPUs (AMD EPYC, Intel Xeon)."]}